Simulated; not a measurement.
{"formula": "Fe2RuGe", "space_group": "F-43m", "property": "magnetocrystalline anisotropy and orbital moments", "method": {"name": "r²SCAN with spin–orbit coupling, by second variation with a local stand-in for r²SCAN's exchange–correlation kernel in the spins' response", "program": "dft", "known_error": "We haven't tested its orbital moments against measurements."}, "notes": ["Orbital moments are means over a site's atoms, within atomic spheres, in second variation, and positive where parallel to the atom's spin.", "The finest k-mesh has 729 points, with 41 empty bands and a smearing of 0.1 eV.", "An element's sites are numbered as they come in the structure.", "The remaining notes are on the crystal's structure and ground state.", "r²SCAN puts the magnetic metals Cr, Fe and Co too low in energy beside many of their compounds, so one that has been made can seem unstable, most of all where that element is among its competing phases.", "r²SCAN can give a metal moments that are too large, or that the real one lacks, and can choose the wrong order."], "values": {"anisotropy_constant_MJ_per_m3": null, "spin_magnetisation_T": 1.26, "orbital_moments_μB": {"spins along a": {"Fe1": 0.048, "Fe2": 0.045}}}, "structure": {"cell": {"a": 5.866}, "sites": [["Fe", "4a", 0, 0, 0], ["Fe", "4c", 0.25, 0.25, 0.25], ["Ru", "4b", 0.5, 0.5, 0.5], ["Ge", "4d", 0.75, 0.75, 0.75]], "relaxed_in": "r²SCAN", "starting_structure": "a calculated one from the Open Quantum Materials Database"}, "ground_state": {"method": "r²SCAN", "program": "dft", "energy_above_hull_meV_per_atom": 57, "magnetic_order": "ferromagnetic"}, "notes_on_the_results": {"notes": ["Spin–orbit coupling is added to the collinear state by second variation. In r²SCAN the spin moments within atomic spheres are Fe1 2.41, Fe2 2.93, Ru 0.39, Ge −0.05 μB.", "The crystal and its order are cubic, so to second order in the coupling no direction is favoured. The fourth-order constant that is left isn't calculated. In a metal it is usually some hundredths of a MJ/m³, but can be much more where an atom has a large orbital moment."]}, "run_times": {"this_property": ["r²SCAN single point with force-theorem magnetic anisotropy (4 atoms, 9×9×9 k-mesh, spin-polarised): 37 s on 4 vCPUs (Intel Xeon)."]}}